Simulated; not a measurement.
{"formula": "NpSb2", "space_group": "Cmce", "property": "Bader charges", "method": {"name": "r²SCAN+rVV10, with Bader's analysis of the density", "program": "our DFT code", "known_error": "In our tests on over 100 crystals, our DFT code's and VASP's mean charges of an element differed by 0.01 e in the median, and by about 0.3 e at most, in perchlorates, where our DFT code's match a calculation with all the electrons."}, "notes": ["Sites are numbered by element in the order of the structure's list, and are given only where an element's atoms differ by 0.05 e or more.", "A Bader charge is not an oxidation state: in a salt it's usually smaller, and in an alloy it also counts how the atoms share the space.", "Our own script averages the atoms' charges, and gives any maximum of the density on a bond between two like atoms of a non-metal or metalloid to those atoms.", "Electrons between the atoms, as in an electride, count as an atom's unless the density has a maximum there.", "The values leave out spin–orbit coupling.", "The remaining notes are on the crystal's structure and ground state.", "A partly filled 5f shell has several states in r²SCAN, and a calculation can end in one that is up to 0.1 eV per atom above the lowest, with another gap and another ranking of the magnetic orders. In our tests, r²SCAN's volumes for metals with moments on uranium, plutonium or americium ran from 6% too small to 15% too large.", "The ground state's moments on neptunium are the spins alone, without the orbital moments that spin–orbit coupling brings. The real moments on neptunium, and their order, may be quite different, and in many such metals they vanish.", "DFT can miss strong correlation in the 5f bands of neptunium, so the real states at the Fermi level may be quite different.", "r²SCAN+rVV10 can give a metal moments that are too large, or that the real one lacks, and can choose the wrong order."], "caution": "The crystal's structure or ground state is in some doubt; see the notes after the results.", "values": {"mean_charges_e": {"Np": 1.41, "Sb": -0.71}, "charges_of_unlike_sites_e": {"Sb1": -0.49, "Sb2": -0.92}, "mean_basin_volumes_Å3": {"Np": 23.0, "Sb": 30.8}}, "structure": {"cell": {"a": 6.221, "b": 6.096, "c": 17.869}, "sites": [["Np", "8f", 0, 0.1406, 0.1101], ["Sb", "8e", 0.25, 0.3778, 0.25], ["Sb", "8f", 0, 0.139, 0.4354]], "relaxed_in": "r²SCAN+rVV10", "starting_structure": "a calculated one from the Materials Project"}, "ground_state": {"method": "r²SCAN+rVV10", "program": "our DFT code", "energy_above_hull_meV_per_atom": 0, "magnetic_order": "antiferromagnetic"}, "notes_on_the_results": {"notes": ["The remaining notes are on the crystal's structure and ground state.", "A distortion to a lower symmetry shifts atoms by up to 0.03 Å, which is averaged out in the structure that is given."]}, "run_times": {"this_property": ["Our DFT code, r²SCAN+rVV10 single point with Bader charges (24 atoms, 128 k-points, spin-polarised): 37 min on 32 vCPUs (Intel Xeon)."]}}